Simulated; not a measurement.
{"property": "capture of carriers at a defect's level", "host": "monoclinic HfO₂", "formula": "HfO2", "space_group": "P2_1/c", "defect": "S on a site of O next to an interstitial Cu", "symbol": "S_O–Cu_i", "level": "(+3/+2)", "lies_on": "site 2 of O's 2 kinds (3 Hf at a mean 2.08 Å in the crystal)", "method": "Every value is calculated by DFT, and not measured, in our plane-wave PAW DFT code. Each is under its method's name: the screened hybrid HSE06; DD-r²SCAN, which is r²SCAN with a share of 1/ε∞ = 0.22 of unscreened exact exchange; the middle-range hybrid HISS; or plain r²SCAN, whose gap is too narrow. The cell has 144 sites, on r²SCAN's lattice, with one mean-value k-point and smooth cutoffs centred on 510 eV (HSE06 and HISS) and 540 eV (DD-r²SCAN and r²SCAN). Each charge's start came from a search of many sites, shapes and spins in r²SCAN and HSE06, on an earlier build. HSE06 relaxed those starts. To find two states that a downhill path joins, one charge's structure is then given the other charge and relaxed. Each method relaxed both states at those spins, and followed each along the line through the minima, with closed shells kept unpolarised. Lower electronic states were searched for at both minima's structures, and not at the other points. The points take a looser SCF tolerance than the default, which moved a test's energy by under 0.2 meV. Where the carrier leaves its orbital on the defect, the difference of the two curves is extended as a straight line. Levels have Kumagai and Oba's correction (Phys. Rev. B 89, 195205), and count from that method's own band edges. The ions beyond the cell are added, as a second vibration that a point charge displaces, to the relaxation energies, Huang–Rhys factors, light, barriers and cross-sections. Cross-sections follow Alkauskas, Yan and Van de Walle (Phys. Rev. B 90, 075202), on each method's anharmonic curves. All take HSE06's electron–phonon coupling with the bands within 26 meV of the edge, uncorrected for the cell's charge, and a point charge's Sommerfeld factor at HSE06's harmonic mean mass. That analysis is by our own code. There is no spin–orbit coupling, dispersion term, vibrational entropy or narrowing of the gap by vibrations.", "lab_check": {"result": "This kind missed most of the marks that were set before it was compared with measurements. Only its levels passed. The figures are HSE06's, mostly for Si, Ge and GaN, and no gate oxide or silicon nitride was checked.", "levels": "Passed in HSE06 and DD-r²SCAN, and missed in the other two. 55 of 57 were found, and missed by 0.13 eV on average (10% of the gap), and by up to 0.67. DD-r²SCAN's missed by 0.13, HISS's by 0.18 and r²SCAN's by 0.28. Differences within a host missed by 0.14 eV, which is 90% of their mean size, though those over 0.2 eV had the right sign in 93% of pairs. The only three in oxides (Ga₂O₃ and ZnO) were all about 0.4 eV too shallow (34 to 71% of their depth). HSE06's gaps of GaN and AlN are 8% too narrow, and the other hybrids' 5 to 16% too wide. Oxides' gaps may be further off.", "relaxation_energies": "Missed. 20 were too large by 0.17 eV on average (53% of the measured mean), as an offset and not a factor, and the other hybrids' were larger still. In GaN about 0.07 eV of that comes from how the measured ones are defined. Changes within a host were good to 28%, and those over 0.1 eV had the right sign in 96% of pairs. Ten phonon energies were 37% too low, largely as they leave out the ions beyond the cell.", "light": "Missed. All 16 energies were too low, by 0.45 eV on average (17%; DD-r²SCAN's missed by 12% and HISS's by 11%) and by up to 1.3 in ZnO, though changes over 0.2 eV within a host all had the right sign. Ten widths in GaN were within 11% on average, but their order was unreliable.", "cross_sections": "Missed badly. 30 of 44 got a value. The 16 that release under three times their relaxation energy were off by a median factor of 10, and by up to 10⁵. The other 14 were off by a median factor of about 6,000, and by up to 10¹⁰ or more, nearly all too low, as were all 7 at attractive centres.", "barriers": "Missed. The cross-sections' own had a value for only 11, which missed by 0.02 eV on average, or as much as their size. Of the 16 classical barriers on the curves, 8 were under 0.1 eV, and the rest were 0.12 to 2.3 eV. So a high barrier or a small cross-section here doesn't show that the real capture is slow."}, "known_error": "A random sample, of 69 levels of 25 defects, was repeated in HSE06 in a cell about twice as large, at one k-point. In gaps over 2 eV the levels moved by 0.3% of the gap on average, the relaxation energies by 1.5% of their mean and the barriers by 5% of theirs. In narrower gaps those were 1.3%, 7% and 27%, the last mostly in a few cases. Cross-sections typically moved under twofold, but at worst by over 10⁵ (in Ge). By the later, fuller set of those repeats, about one in nine distances between the minima, and one in seven Huang–Rhys factors, moved by 10% or more. Searching 26 crossings in all coordinates changed their barriers by about 20% of their mean, and lowered 5 by over 0.1 eV. In a small cell, VASP's HSE06 repeated 172 sums of the two relaxation energies to 0.3% of their mean in the wider gaps, and to 0.5% in the narrower. In one more it ended in another electronic state, and was 55% higher. A barrier that rests on an extended curve is rough. Searching 61 defects again, with three times the random moves, found a lower state at 7 of their 183 stable charges (4%).", "definitions": "Q is the mass-weighted distance along the straight line from the higher charge's minimum (x = 0) to the lower's (x = 1). A charge's relaxation energy is its energy at the other's structure above its own minimum. Its phonon energy is from the cell's curvature along Q about that minimum, and its Huang–Rhys factor counts the phonons in its relaxation. A barrier on the curves is the least classical energy at which the two states meet, with the carrier at its band's edge. Tunnelling or a crossing off the line can make a real activation energy far lower, and a repulsive centre's field adds to it. Marcus's is (released − λ)²/4λ, for the mean relaxation energy λ, where the two are within twofold. A capture is inverted if it releases more than the final charge's relaxation energy. Light's energies are vertical ones, between the level and that band's edge. They're given where they lie in the gap and both charges keep the carrier on the defect, and don't show that it glows. A width is at half height, for a Gaussian. It takes one vibration along the line for all those in the cell, and so is narrower than they would give wherever soft and stiff ones both take part. A cross-section is for direct capture by many phonons alone, into one final structure, and is the coefficient over √(3kT/m), with the density-of-states mass. It leaves out capture through excited or hydrogen-like states, other vibrations, Auger capture and light, so a real one can be far larger. The carrier is taken to be in its band, though many oxides trap holes by themselves. A host's atom between the sites, with an empty site beside it, has sometimes just swung aside by about 1 Å, with its bonds whole. A small v is a vacancy.", "notes_with_values_in_HSE06_unless_they_name_another_method": ["In this host HSE06 traps a hole with no defect, about 0.11 eV from its band's edge. So a defect binds one only by as much as its level is deeper than that.", "Some of these results are doubtful; see the notes after them."], "band_gap_eV": {"HSE06": 5.72, "DD-r²SCAN": 6.58, "HISS": 6.58, "r²SCAN": 4.59}, "level_above_valence_band_eV": {"HSE06": 0.92, "DD-r²SCAN": 1.22, "HISS": 1.23, "r²SCAN": 0.56}, "distance_between_the_minima_u½Å": {"HSE06": 2.24, "DD-r²SCAN": 2.21, "HISS": 2.25, "r²SCAN": 2.12}, "longest_move_of_an_atom_Å": {"HSE06": 0.15, "DD-r²SCAN": 0.15, "HISS": 0.15, "r²SCAN": 0.13}, "part_of_each_relaxation_energy_from_ions_beyond_the_cell_eV": 0.28, "states": [{"charge": 3, "net_spin_μB": 0, "structure_in_HSE06": "One S lies 0.34 Å from a 3-fold site of O, with 1 Cu at 2.16 Å, 3 Hf at 2.41 to 2.49 Å and 8 O at 2.65 to 2.93 Å. One Cu lies between the sites, with 3 O at 1.81 to 1.86 Å, 1 S at 2.16 Å and 2 Hf at 2.63 to 2.64 Å. Those two atoms are 2.16 Å apart. Only an atom's twelve nearest neighbours are counted, and others may be as near as the last.", "relaxation_energy_eV": {"HSE06": 0.86, "DD-r²SCAN": 0.89, "HISS": 0.95, "r²SCAN": 0.74}, "phonon_energy_meV": {"HSE06": 32, "DD-r²SCAN": 34, "HISS": 35, "r²SCAN": 31}, "Huang_Rhys_factor": {"HSE06": 21.0, "DD-r²SCAN": 21.0, "HISS": 23.0, "r²SCAN": 18.0}}, {"charge": 2, "net_spin_μB": 1, "structure_in_HSE06": "One S lies 0.47 Å from a 3-fold site of O, with 1 Cu at 2.25 Å, 3 Hf at 2.40 to 2.50 Å and 7 O at 2.65 to 2.95 Å. One Cu lies between the sites, with 3 O at 1.91 to 1.94 Å, 1 S at 2.25 Å and 2 Hf at 2.60 to 2.61 Å. Those two atoms are 2.25 Å apart.", "relaxation_energy_eV": {"HSE06": 0.93, "DD-r²SCAN": 0.96, "HISS": 1.02, "r²SCAN": 0.82}, "phonon_energy_meV": {"HSE06": 32, "DD-r²SCAN": 33, "HISS": 34, "r²SCAN": 31}, "Huang_Rhys_factor": {"HSE06": 24.0, "DD-r²SCAN": 24.0, "HISS": 25.0, "r²SCAN": 21.0}}], "electron_capture": {"reaction": "S_O–Cu_i(+3) + e⁻ → S_O–Cu_i(+2)", "centre": "attractive", "energy_released_eV": {"HSE06": 4.8, "DD-r²SCAN": 5.36, "HISS": 5.35, "r²SCAN": 4.03}, "barrier_on_the_curves_eV": {"HSE06": "over 2.5", "DD-r²SCAN": "over 2.5", "HISS": "over 2.5", "r²SCAN": "over 2.5"}, "Marcus's_barrier_eV": {"HSE06": "over 2.5", "DD-r²SCAN": "over 2.5", "HISS": "over 2.5", "r²SCAN": "over 2.5"}, "emitted_light_eV": {"HSE06": 3.87, "DD-r²SCAN": 4.39, "HISS": 4.33, "r²SCAN": 3.21}, "its_width_at_0_K_eV": {"HSE06": 0.51, "DD-r²SCAN": 0.52, "HISS": 0.53, "r²SCAN": 0.48}, "absorbed_light_that_frees_the_carrier_eV": {"HSE06": 5.66, "DD-r²SCAN": 6.25, "HISS": 6.3}, "doubts_on_the_cross_section": "In HSE06 the capture releases over three times its relaxation energy, where one vibration gives far too little, and other routes usually take over. An attractive centre often captures much faster through its hydrogen-like states.", "direct_multiphonon_cross_section_at_300_K_cm²": {"HSE06": "under 1e-24", "DD-r²SCAN": "under 1e-24", "HISS": "under 1e-24", "r²SCAN": "under 1e-24"}, "in_HSE06": {"coupling_eV_per_u½Å": 0.017, "coupling_taken_at": "S_O–Cu_i(+2)", "Sommerfeld_factor_at_300_K": 31.0}}, "hole_capture": {"reaction": "S_O–Cu_i(+2) + h⁺ → S_O–Cu_i(+3)", "centre": "repulsive", "energy_released_eV": {"HSE06": 0.92, "DD-r²SCAN": 1.22, "HISS": 1.23, "r²SCAN": 0.56}, "barrier_on_the_curves_eV": {"HSE06": 0.0, "DD-r²SCAN": 0.04, "HISS": 0.02, "r²SCAN": 0.01}, "Marcus's_barrier_eV": {"HSE06": 0.0, "DD-r²SCAN": 0.02, "HISS": 0.01, "r²SCAN": 0.02}, "emitted_light_eV": {"HSE06": 0.06, "DD-r²SCAN": 0.33, "HISS": 0.28}, "absorbed_light_that_frees_the_carrier_eV": {"HSE06": 1.85, "DD-r²SCAN": 2.19, "HISS": 2.25, "r²SCAN": 1.37}, "doubts_on_the_cross_section": "A point charge overstates the repulsion of so heavy or weakly screened a carrier.", "direct_multiphonon_cross_section_at_300_K_cm²": {"HSE06": 5.4e-20, "DD-r²SCAN": 2.3e-20, "HISS": 3.2e-20, "r²SCAN": 3.3e-20}, "its_range_among_the_hybrids_in_decades": 0.4, "in_HSE06": {"coupling_eV_per_u½Å": 0.019, "coupling_taken_at": "S_O–Cu_i(+3)", "Sommerfeld_factor_at_300_K": 6.9e-06, "coefficient_at_300_K_cm³_per_s": 3.6e-13, "cross_section_cm²": {"150 K": 1.6e-21, "450 K": 2.6e-19}, "its_activation_energy_near_300_K_eV": 0.11}}, "agreement_between_methods": {"the_level_lies": {"in the gap's lower half": "HSE06, DD-r²SCAN, HISS and r²SCAN"}, "the_lower_barrier_on_the_curves_is": {"the hole's": "HSE06, DD-r²SCAN, HISS and r²SCAN"}, "the_electron's_capture_is": {"inverted": "HSE06, DD-r²SCAN, HISS and r²SCAN"}, "the_hole's_capture_is": {"inverted": "HSE06, DD-r²SCAN and HISS", "not inverted": "r²SCAN"}, "range_of_λ_among_the_hybrids_as_percent_of_its_mean": 10}, "atoms_in_HSE06": {"orbital_that_takes_the_carrier": "By Löwdin's projections at x = 0.5 and one k-point, which can make like atoms differ, it has 31% on Cu1 (mostly d), 22% on S1 (mostly p), 14% on O1 (mostly p), 10% on O2 (mostly p) and 9% on O3 (mostly p), and 1% on the half of the atoms that is furthest from the defect.", "bonds_and_near_distances_that_change_most_Å_from_+3_to_+2": ["Hf6–S1 3.474 → 3.326", "Hf5–S1 3.452 → 3.326", "O1–Cu1 1.808 → 1.907", "O2–Cu1 1.833 → 1.928", "Hf7–O2 2.358 → 2.264", "S1–Cu1 2.165 → 2.251"], "columns": "atom | place at x = 0, in Å from the defect's middle | move to x = 1, in Å | moments at x = 0 and 1, in μB | Bader charges likewise", "nearest_atoms": ["S1 | -0.25 0.92 0.52 | -0.09 0.09 0.08 | 0.00 0.11 | -0.76 -1.01", "Cu1 | 0.25 -0.92 -0.52 | 0.03 0.06 0.02 | 0.00 0.58 | 1.04 0.96", "O1 | 0.26 -1.73 1.10 | 0.02 -0.06 0.07 | 0.00 0.10 | -1.22 -1.32", "O2 | 0.30 -0.11 -2.17 | 0.01 0.03 -0.10 | 0.00 0.08 | -1.25 -1.33", "O3 | 0.78 -2.50 -1.34 | 0.02 -0.03 -0.01 | 0.00 0.08 | -1.26 -1.33", "Hf1 | 1.89 2.02 0.50 | -0.05 -0.01 0.01 | 0.00 0.00 | 2.68 2.68", "Hf2 | -1.78 -0.88 1.16 | 0.06 -0.01 0.00 | 0.00 0.00 | 2.65 2.64", "Hf3 | -0.93 1.59 -1.78 | 0.01 -0.03 0.02 | 0.00 0.00 | 2.72 2.71", "O4 | -2.04 -2.23 -0.42 | 0.00 0.00 0.00 | 0.00 0.00 | -1.40 -1.40", "Hf4 | 2.24 -1.13 -2.23 | -0.04 -0.01 0.00 | 0.00 0.00 | 2.74 2.74", "O5 | -2.53 0.29 -0.67 | -0.01 0.00 -0.02 | 0.00 0.00 | -1.40 -1.40", "O6 | 0.47 3.38 1.16 | 0.06 0.12 -0.02 | 0.00 0.01 | -1.33 -1.34", "O7 | 2.69 0.35 -0.72 | -0.02 -0.01 0.00 | 0.00 0.00 | -1.40 -1.41", "O8 | 0.89 2.51 -1.43 | -0.01 0.00 0.01 | 0.00 0.00 | -1.35 -1.36", "Hf5 | -3.56 1.87 0.47 | 0.02 -0.01 0.00 | 0.00 0.00 | 2.78 2.78", "Hf6 | -1.79 1.43 3.59 | 0.01 -0.01 -0.02 | 0.00 0.00 | 2.78 2.78", "Hf7 | -0.48 -0.78 -4.29 | 0.01 0.02 0.01 | 0.00 0.01 | 2.78 2.78"]}, "curves_in_HSE06": {"columns": "x | Q in u½Å | the cell's energy in eV above its own minimum, of S_O–Cu_i(+3) | of S_O–Cu_i(+2). Brackets mark a point that the curve leaves out, as one charge's electrons are changing their state there or before it, and a dash one that wasn't obtained.", "points": ["-1.87 | -4.20 | 2.618 | 5.938", "-1.41 | -3.15 | 1.416 | 4.058", "-0.95 | -2.12 | 0.616 | 2.586", "-0.48 | -1.07 | 0.151 | 1.454", "0.00 | 0.00 | 0.000 | 0.647", "0.25 | 0.56 | 0.038 | 0.359", "0.50 | 1.12 | 0.150 | 0.158", "0.75 | 1.68 | 0.331 | 0.039", "1.00 | 2.24 | 0.574 | 0.000", "1.47 | 3.30 | 1.187 | 0.134", "2.00 | 4.48 | 2.064 | 0.591", "2.56 | 5.72 | (3.098) | 1.390", "3.15 | 7.05 | (4.255) | 2.586"]}, "host_crystal": {"primitive_cell_Å": ["5.1136 0.0000 -0.0068", "0.0000 5.1816 0.0000", "-0.8647 0.0000 5.2237"], "supercell_matrix": [[-1, 2, -1], [1, 2, 1], [2, -1, -1]], "nearest_image_Å": 12.4, "means_over_directions_in_r²SCAN": {"optical_permittivity": 4.55, "static_permittivity": 17.6, "mean_longitudinal_optical_phonon_meV": 83}, "masses_of_one_band_and_valley_in_HSE06": {"electron": {"density_of_states": 1.6, "harmonic_mean": 1.3}, "hole": {"density_of_states": 3.1, "harmonic_mean": 2.7}}}, "notes_on_the_results": {"notes_with_values_in_HSE06_unless_they_name_another_method": ["This S_O–Cu_i(+3) lies 0.21 eV above the lowest that was found at that charge, and so is metastable. The level between the two charges' lowest states is at 1.12 eV from the valence band's edge.", "S_O–Cu_i(+3) is never the lowest charge (a negative U), by at least 0.40 eV: +4 and +2 are equal at 1.52 eV from the valence band's edge."]}, "run_times": ["HSE06 relaxation and search for lower electronic states in our DFT code, 4 runs (145 atoms): 29 to 63 s each on one H100.", "HSE06 in our DFT code: both charges' relaxations, the points of both curves, and the searches for lower electronic states (145 atoms): 287 s on one H100.", "HSE06 relaxation of the perfect supercell, and band edges in the primitive cell, in our DFT code (144 atoms): 19 s on one H200.", "HSE06 electron–phonon couplings with the band edges in our DFT code (145 atoms): 172 s on one H100.", "DD-r²SCAN in our DFT code: both charges' relaxations, the points of both curves, and the searches for lower electronic states (145 atoms): 325 s on one H100.", "DD-r²SCAN relaxation of the perfect supercell, and band edges in the primitive cell, in our DFT code (144 atoms): 17 s on one H200.", "HISS in our DFT code: both charges' relaxations, the points of both curves, and the searches for lower electronic states (145 atoms): 412 s on one H100.", "HISS relaxation of the perfect supercell, and band edges in the primitive cell, in our DFT code (144 atoms): 49 s on one H200.", "r²SCAN in our DFT code: both charges' relaxations, the points of both curves, and the searches for lower electronic states (145 atoms): 1,452 s on 32 vCPUs (Intel Xeon 6975P-C).", "r²SCAN relaxation of the perfect supercell, and band edges in the primitive cell, in our DFT code (144 atoms): 20 s on 32 vCPUs (AMD EPYC)."]}